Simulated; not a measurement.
{"step": "SiClCH3* → SiCH3* + Cl*", "face": "tetragonal WSi₂(112)", "about": "Part of a network of reactions for the thermal atomic layer deposition of WSi2 on itself. The slab was cut from the crystal at rev-vdW-DF2's lattice (a = 3.226, c = 7.858 Å), and is 8.4 Å thick, with its lowest 57% of atoms held and Si outermost. In rev-vdW-DF2 it had the lowest surface energy of 19 endings of 9 low-index faces that aren't polar, each in its smallest cell, at chemical potentials midway between those of the film's equilibria with its two neighbouring solids. In rev-vdW-DF2's tests of this slab with Cl, CO and an adatom, a finer k-mesh than the energies' moved an energy of adsorption by up to 0.005 eV (0.3%), a wider cell (where the site was the same) by 0.04 eV (2.4%), and more held layers by 0.09 eV (5.5%), where the percentages are of those energies' mean size. Its outer atoms shift off their symmetric places, in patterns that lie within 0.02 eV a cell of one another. The film is taken to be this form of the crystal, though it may grow in another, or be amorphous.", "method": "Plane-wave PAW DFT in our DFT code. rev-vdW-DF2 made the structures and vibrations, from starts that learned potentials proposed, and r²SCAN+rVV10, optB88-vdW and RPBE are single points on those structures. optB88-vdW is close kin to rev-vdW-DF2, so their agreement shows little, and RPBE has no dispersion, so it binds large fragments too weakly. A star marks what is adsorbed. Each fragment is alone in its cell on a clean face, where a film that grows is crowded and rough. Energies are electronic, with no zero-point energy unless they say so. The slab is W24Si60, with its lowest 48 atoms held, in a cell of 1.24 nm² by 25 Å, with a dipole correction. Its k-mesh is 2×2 shifted for structures and 3×3 for energies, which are extrapolated from a Gaussian smearing of 0.2 eV. Each energy had a search for lower electronic states. rev-vdW-DF2's also tested for a magnet, and the other methods have spin only where it found one. Wavenumbers are with the slab held still, so by the reduced mass the stretch of a bond to one of its atoms is too low, by up to about half where that atom is much the lighter. Reactants and products are each at their lowest found, and apart, from runs that aren't among those timed here. Atoms count as bonded within 1.22 times the sum of their covalent radii plus 0.1 Å, and hollows of different stacking aren't told apart.", "search": "The learned potential PET-MAD began 18 scans and 40 guesses with the bonds half made, and refined the lowest, which it also tried at 24 other places. Another learned potential climbed from 32 copies of the lowest tops. DFT tried 5 of the lowest paths, and a lower one may exist. Moves between sites and conformers are taken to be faster than the step. One calculator jumped between all these structures, which is the likely cause of any warning on its trajectory's energy.", "known_errors": ["Against 15 barriers of small molecules on Ru, Rh, Ir and NiAl, derived from measurements (three are those of functionals that match molecular beams, one of them RPBE), the mean absolute error was 0.41 eV (46% of the mean size) in rev-vdW-DF2, 0.50 (55%) in r²SCAN+rVV10, 0.35 (39%) in optB88-vdW and 0.16 (18%) in RPBE. On average rev-vdW-DF2 put the 7 from the gas 0.56 eV (77%) too low, the 5 splittings on the surface 0.29 eV (31%) too low and the 3 recombinations 0.28 eV (22%) too high. In rev-vdW-DF2, 29 differences between them of over 0.2 eV (0.87 on average) were 58% off, and 86% had the right sign. So rev-vdW-DF2 missed our pass mark (0.2 eV and 25%, with differences under 50% off and 85% right in sign). RPBE met it. Trends between faces are barely tested. No measured case had a halogen, a precursor or a large ligand, or was on Mo or a silicide.", "A random 162 steps were searched again on PET-MAD alone, about three times as hard and from another seed. In rev-vdW-DF2 its top was over 0.1 eV lower (about 14% of a typical barrier) in 24, and that much higher in 11. Only 10 of the lower ones were converged saddles that lead to the products, and those were at most 0.5 eV lower.", "As a test of the program alone, VASP made r²SCAN+rVV10 single points on the same structures for 1099 steps of smaller fragments without spin. Its barriers differed from our DFT code's by a mean 0.004 eV (0.6% of their mean size), and by at most 0.03."], "outcome": "The top is a saddle that was converged on DFT's forces, with a negative curvature along its mode. DFT relaxations from its two sides gave the structures before and after it. Those could stop at 0.05 eV/Å, so either may be a shelf and no true minimum.", "top_above_the_reactants_eV": {"rev-vdW-DF2": 0.3, "r²SCAN+rVV10": 0.37, "optB88-vdW": 0.33, "RPBE": 0.32, "range": "0.07 eV, 21% of their mean size (0.07 eV without RPBE)"}, "reaction_energy_eV": {"rev-vdW-DF2": -0.27, "r²SCAN+rVV10": -0.32, "optB88-vdW": -0.26, "RPBE": -0.39, "range": "0.13 eV, 42% of their mean size (0.06 eV without RPBE)", "signs": "agree"}, "rates": {"about": "By transition-state theory, at kT/h over the highest in free energy of the top and the two sides, with no tunnelling, diffusion or count of equivalent paths. Where two fragments meet, a constant is per site, and is to be multiplied by both coverages. The adsorbate's atoms vibrate harmonically on a rigid slab, with imaginary modes and those under 50 cm⁻¹ raised to that, which understates the entropy of what is loosely bound.", "°C": [200, 300, 400], "forward": {"rev-vdW-DF2_zero_point_change_to_the_top_eV": -0.01, "rev-vdW-DF2_prefactor_over_the_top_at_300_°C_per_s": "2.2e+12", "log10_rate_constant_per_s": {"rev-vdW-DF2": [9.2, 9.8, 10.2], "r²SCAN+rVV10": [8.5, 9.2, 9.7], "optB88-vdW": [8.9, 9.5, 10.0], "RPBE": [9.1, 9.7, 10.1], "range": [0.7, 0.6, 0.5], "range_without_RPBE": [0.7, 0.6, 0.5]}}, "backward": {"rev-vdW-DF2_zero_point_change_to_the_top_eV": -0.01, "rev-vdW-DF2_prefactor_over_the_top_at_300_°C_per_s": "1.6e+12", "log10_rate_constant_per_s": {"rev-vdW-DF2": [6.2, 7.2, 8.0], "r²SCAN+rVV10": [4.8, 6.1, 7.0], "optB88-vdW": [6.0, 7.1, 7.8], "RPBE": [4.7, 6.0, 6.9], "range": [1.5, 1.2, 1.1], "range_without_RPBE": [1.4, 1.1, 1.0]}}}, "in_rev-vdW-DF2": {"apart": {"SiClCH3*": "Si to 1 Si and 1 W", "SiCH3*": "Si to 2 Si and 1 W", "Cl*": "Cl to 1 Si"}, "along_the_path": {"before": {"eV_against_the_top_on_the_structures_mesh": -0.18, "parting_Si5–Cl6_Å": 2.13, "bonded": "Si to 1 Si and 1 W"}, "top": {"eV_against_the_top_on_the_structures_mesh": 0.0, "parting_Si5–Cl6_Å": 2.28, "bonded": "Si to 2 Si and 1 W; Cl to 1 Si"}, "after": {"eV_against_the_top_on_the_structures_mesh": -0.75, "parting_Si5–Cl6_Å": 3.63, "bonded": "Si to 2 Si and 1 W; Cl to 1 Si"}}, "at_the_top": {"bonds_to_the_slab_Å": {"Si5–Si(s)": [2.37, 2.75], "Si5–W(s)": [2.52], "Cl6–Si(s)": [2.68]}, "own_bonds_Å": {"C1–H2": 1.1, "C1–H3": 1.1, "C1–H4": 1.1, "C1–Si5": 1.89, "Si5–Cl6": 2.28}, "bader_charge_e": -0.16, "bader_charges_e": {"C1": -0.71, "H2": 0.03, "H3": 0.03, "H4": 0.02, "Si5": 1.14, "Cl6": -0.68}, "work_function_eV": {"clean": 4.63, "with_it": 4.55}, "d_band_centre_of_the_bonded_atoms_when_clean_eV": -0.31, "largest_move_of_a_slab_atom_Å": 0.69, "wavenumbers_cm-1": "66i 66 103 131 156 216 254 265 322 676 752 776 1224 1389 1393 2937 3015 3029", "structure_Å": "C1 0.00 0.00 2.56; H2 -0.29 -1.06 2.50; H3 -0.27 0.38 3.55; H4 1.09 0.07 2.43; Si5 -0.93 1.01 1.26; Cl6 -2.96 0.91 2.31; W(s) -1.47 0.93 -1.19; Si(s) 0.94 0.11 -0.54; Si(s) -0.09 2.99 0.25; Si(s) -3.34 -0.26 -0.07"}}, "run_times": ["a search for a fragment's poses with the learned potential PET-MAD (90 atoms): 392 s on 16 vCPUs (AMD EPYC).", "a search for a step's saddles with the learned potential PET-MAD (90 atoms): 1,108 s on 16 vCPUs (AMD EPYC).", "rev-vdW-DF2 search for a saddle and its ends in our DFT code, with the learned potential PET-MAD choosing the steps, 2 runs (90 atoms): 395 to 1,187 s each on 16 vCPUs (AMD EPYC).", "rev-vdW-DF2 relaxation of a slab in our DFT code (84 atoms): 26 s on 16 vCPUs (AMD EPYC).", "rev-vdW-DF2 single point on a slab in our DFT code, with a search for lower electronic states, 3 runs (84 to 90 atoms): 16 to 219 s each on 16 vCPUs (AMD EPYC).", "r²SCAN+rVV10 single point on a slab in our DFT code, with a search for lower electronic states, 2 runs (84 to 90 atoms): 82 to 155 s each on 16 vCPUs (AMD EPYC).", "optB88-vdW single point on a slab in our DFT code, with a search for lower electronic states, 2 runs (84 to 90 atoms): 29 to 53 s each on 16 vCPUs (AMD EPYC).", "RPBE single point on a slab in our DFT code, with a search for lower electronic states, 2 runs (84 to 90 atoms): 19 to 37 s each on 16 vCPUs (AMD EPYC).", "searches for saddles and their ends with a learned potential, and not DFT (90 atoms): 30 s on one shared H100.", "rev-vdW-DF2 force constants of an adsorbate by finite differences in our DFT code (90 atoms): 487 s on 16 vCPUs (AMD EPYC)."]}